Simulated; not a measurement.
{"formula": "CeIr3B2", "space_group": "P6/mmm", "property": "magnetic moments under pressure", "method": {"name": "r²SCAN, from cells of slightly less and more volume with the shape and atoms relaxed, at 0 K", "program": "dft", "known_error": "In our tests of r²SCAN on three strongly magnetic metals, the net moment's fall with pressure was within 12% of the measured one in two of them, but three times too small in YFe₂, and in 29 crystals whose d ln m/d ln V was 1 or more, another meta-GGA found no magnetic order in half, and typically differed by a factor of two in the rest."}, "notes": ["The values leave out spin–orbit coupling.", "The remaining notes are on the crystal's structure and ground state.", "r²SCAN leaves the 4f electron of trivalent Ce at the Fermi level, which can make an insulator a metal. A partly filled 4f shell has several states in r²SCAN, and a calculation can end in one that is up to 0.1 eV per atom above the lowest.", "r²SCAN can give a metal moments that are too large, or that the real one lacks, and can choose the wrong order."], "caution": "The crystal's structure or ground state is in some doubt; see the notes after the results.", "values": {"log_moment_slope_with_log_volume": 0.94, "hydrostatic_bulk_modulus_GPa": 258}, "structure": {"cell": {"a": 5.559, "c": 3.047}, "sites": [["Ce", "1a", 0, 0, 0], ["Ir", "3g", 0.5, 0, 0.5], ["B", "2c", "1/3", "2/3", 0]], "relaxed_in": "r²SCAN", "starting_structure": "a measured one from the Crystallography Open Database"}, "ground_state": {"method": "r²SCAN", "program": "dft", "energy_above_hull_meV_per_atom": 5, "magnetic_order": "ferromagnetic", "kind_of_order_is_decided_in_this_method": false}, "notes_on_the_results": {"notes": ["With 2% less and more volume (steps of 0.02 in ln V), and the shape and atoms relaxed, in the same magnetic order, the pressure changes by +5.39 and −4.92 GPa, which is a bulk modulus of 258 GPa. Each 1% of volume changes a by 0.33% and c by 0.35%.", "The integral of the spin density's size, which is 0.19 μB per atom, changes by −1.82% when squeezed and by +1.94% when stretched, so d ln m/d ln V is 0.94. The net moment changes by −0.010 and +0.008 μB per formula unit.", "The remaining notes are on the crystal's structure and ground state.", "The magnetic order is undecided, since the lowest states are too close to rank with confidence."]}, "run_times": {"this_property": ["r²SCAN relaxation in a fixed cell, 7 runs (6 atoms, 1,296 k-points, spin-polarised, 1 step): 27 to 36 s each on 16 vCPUs (AMD EPYC), summing to 3.7 min."]}}